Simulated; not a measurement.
{"film": "amorphous In–Ti oxide (In:Ti = 5:1)", "defect": "one added H", "series": "Added H atoms in amorphous In–Ti oxide (In:Ti = 5:1), from site to site", "method": "Plane-wave PAW DFT in our DFT code, at the one k-point (¼, ¼, ¼) and at the film's own fixed lattice. r²SCAN found the structures, with the middle of a smooth cutoff at 330 eV in the searches and then at 540 eV. HSE06, DD-PBE0 and HISS are single points at those structures, at 510 eV. DD-PBE0 has 1/ε∞ = 0.24 of exact exchange, by the film's calculated ε∞, and HISS is a double range-separated hybrid. An even number of electrons was relaxed without spin, and then tested for a lower magnetic state in r²SCAN, but in the hybrids' single points only at saddles with a narrow gap, and where Ti has about a fifth or more of r²SCAN's highest filled level. \"HSE06, relaxed\" is no single point, but has each structure converged again in HSE06. At each charge DFT relaxed starting structures about the site, and for a full shell that stayed there a learned potential proposed more. The lowest form at the site was taken, which needn't be the lowest in the cell. Where hops were searched, it then settled, step by step, into any lower minimum that it reaches with its electrons kept, either over less than 0.2 eV or, if that minimum is no hop away, by a way no higher than its lowest hop. Values are for the settled form unless they say otherwise. No search was made for single electrons on one or two Ti ions, which r²SCAN may not hold. H was searched throughout one sphere, of radius 3.5 Å about an O, so its forms lie at different places. At +1 it's a hydroxyl. At −1 it was searched as H⁻ on metal, and separately as a hydroxyl beside two electrons that metals trap within 4.2 Å of the H, and a level takes the lower of those in each method unless it says otherwise. That second search mostly began by drawing two metals together as the O between them made way, or by making room for a lone pair on any Sn, Sb or Ge. It had no learned potential, hops or settling, so how fast its form arises is unknown, and charge 0 wasn't started from it. A formation energy has the Fermi level at the conduction edge, counts O from ½O₂ and H from ½H₂ at rest, and has Kumagai and Oba's correction for a charge's images. A level (q/q′) is the Fermi level at which those charges tie. Levels are counted from the same method's conduction edge in the perfect cell, with its atoms at rest, so a negative one is in the gap and a positive one in the band. That edge is at Γ, from a 2×2×2 mesh. Electrons that spread over more than a quarter of the atoms are the band's, and give no value. Atoms' shares and charges, lengths and harmonic wavenumbers are r²SCAN's. A free energy adds the ideal gas and three modes for each atom that comes or goes, and no other change in the film's vibrations or edges. To see whether the glass itself had relaxed, each full shell's form was undone, with any missing O put back in the best of up to 25 holes. A form one hop away wasn't, and may include such a gain. It's the end of one of the lowest few hops, and others may end lower. A metal counts as bonded to O and to H within 2.65 and 2.45 Å for In and 2.55 and 2.3 Å for Ti. A bond to O is broken or made if it passes that by 0.15 Å on both sides. Coordinates are in Å from the O, the vacant site, the H or the middle of two H.", "film's_making": "The film is modelled by 6 cubic and periodic cells of 155 atoms, with no surface and no hydrogen of their own. They're fully oxidised (In at +3, Ti at +4), so no cation dopes them, and they have no carriers. A learned potential cooled each from a melt, at 30 K/ps from 1,900 to 700 K, at no pressure. Its cations began mixed at random, and cells so small can't show whether they would separate. 1 more of this film's cells was dropped for beginning to crystallise. r²SCAN relaxed the cells to zero pressure, though a cube keeps a shear stress, mostly of 1 to 2 GPa, and aged them: it put a vacancy (neutral, and +2) or a proton at each O, or a hydride beside each metal atom, relaxed, undid that and relaxed again, and kept forms that were over 0.04 eV lower with no O–O or metal–metal bond. A wider search can still find lower ones. A sputtered or ALD film isn't made so, and its structure may differ.", "known_errors": "A random sample of defects was repeated, across some tens of amorphous oxides of In or Sn with various other cations. At the same structures, 34 r²SCAN levels differed in VASP by 0.03 eV, and 70 formation energies by 0.05 (root mean squares; 2 and 4% of the gap). From each method's conduction edge, 136 levels lay on average 0.53 eV higher in r²SCAN than in the RPA with G₀W₀'s edge, and 0.38 higher in HSE06 (20 and 14% of G₀W₀'s gap). DD-PBE0's and HISS's differed from the RPA's by 2 and 4% of it (root mean squares), though their gaps are 19 and 23% wider. None of those was a one-electron level, or that of a hydroxyl's own search. At 16 sites in ten oxides with other cations than In, Ga and Zn, about 50% more starts were added to r²SCAN's search for a hydroxyl at −1. Fourteen kept their energy within 0.05 eV. One came out 0.09 eV higher, and one 0.74 lower, which lowers its level by about a third of r²SCAN's gap. The following tests are of the same methods in amorphous In–Ga–Zn oxides. At 34 sites r²SCAN's search was repeated with twice the effort and another seed. Of their 60 forms, 49 kept their energy within 0.05 eV. Seven came out lower, by up to 0.4 eV (about 30% of r²SCAN's gap), and four higher, by up to 0.75. Forms in five compositions were relaxed again in cells eight times as large, in r²SCAN at the lower cutoff and with no new search. Some bare vacancies then gave their electrons to the band, and fell by 0.4 to 1.5 eV (30% of r²SCAN's gap or more), so the small cell can hold forms that a film wouldn't. They were all three neutral ones whose filled level lay within 0.3 eV of the conduction edge, three of 13 from there to 0.7, and seven of nine at +1 within 0.6, but none of 13 deeper forms. With electrons kept at the defect, 39 levels moved by 0.05 eV (root mean square; 4% of that gap), and 81 formation energies by 0.06, but 20 others, in which more than five atoms move over 0.5 Å, by 0.18 (15%). Those tests were made before the hydroxyl was searched at −1. With about twice the starts its energy stayed within 0.05 eV at 17 of 24 sites, fell at six, by up to 0.3 eV (about 25% of r²SCAN's gap), and rose at one, by 0.4. A site then also starts from the whole cell's other minima, which lowered about one in eight, by a median of 0.3 eV and up to 1.2. Others may be missed by as much. In cells eight times as large, 20 forms with two electrons trapped beside one H were relaxed again too. Five of the nine whose filled level lay over r²SCAN's conduction edge or within 0.3 eV of it gave them to the band, but none of 11 deeper ones. With their electrons kept, their levels moved by 0.05 eV (root mean square; 3% of r²SCAN's gap). With the hydroxyl, 13 r²SCAN levels differed in VASP by 0.02 eV (2% of the gap), and 11 lay on average 0.57 eV over the RPA's, HSE06's 0.36 over, DD-PBE0's 0.04 under and HISS's 0.06 over (19, 12, 1 and 2% of G₀W₀'s gap). The correction for images puts its whole charge at the H, which by a model of two point charges lowers its level by about 0.02 eV.", "lab_check": "Nothing that this method gives for defects in this film has been checked against measurements. Against six measured amorphous oxides with Sn or Mg, HSE06's gaps were on average 31% too narrow, and HISS's and DD-PBE0's 12 and 15% off (root mean squares). What follows is of the same method in oxides of In, Ga and Zn alone. We found no measured thermodynamic level or formation energy of this defect in an amorphous film, so those and their trends with composition are unchecked. r²SCAN and HSE06 make H a shallow donor in crystalline ZnO, In₂O₃ and β-Ga₂O₃, as H or muonium is observed to be, while DD-PBE0 and HISS put its (+1/−1) level 0.3 eV under β-Ga₂O₃'s conduction edge. In dense amorphous InGaZnO₄ each method makes the lowest H⁺ stabler than the lowest H⁻ up to the conduction edge, in all eight cells, and in HSE06 no neutral atom was stable at any of 58 sites, as measured carriers and muons imply. A hydroxyl beside two trapped electrons, which was searched after that check, is stabler than the cell's lowest H⁺ at the edge in one of them in DD-PBE0 and HISS, and in none in r²SCAN or HSE06. With no bar set, H⁻'s filled level there (at the 50 or so sites where it stood out from the valence band) was on average 27% shallower in HSE06 than a measured state that grows with H but may be OH's, and 3 to 6% deeper in HISS and DD-PBE0. Five of hydrogen's harmonic wavenumbers in crystalline ZnO and In₂O₃ were 5.3% from measured ones in r²SCAN (root mean square, with the stretches' anharmonicity taken out), which just misses our bar of 5%. HSE06's gap of amorphous InGaZnO₄ is 21% under measured ones, and DD-PBE0's and HISS's are 8 to 9% over.", "cell": {"atoms": "In50 Ti10 O95", "side_Å": 12.68, "film's_density_g/cm³": 6.37}, "site": "cell 6, site 84, an O that was chosen at random, apart from its cell's others", "cell's_gap_eV": {"r²SCAN": 1.66, "HSE06": 2.58, "DD-PBE0": 3.19, "HISS": 3.45, "HSE06, relaxed": 2.62}, "calculated_static_permittivity_in_the_correction": 18.1, "charges": [{"charge": "+1", "starting_structures": "55, of which 9 went to another place or bonding", "hydrogen_is": "a hydroxyl", "hydrogen": [{"nearest_O_Å": 0.999, "next_O_Å": 1.58, "between_those_O_Å": 2.57, "nearest_O's_metals": "Ti at 2.11 Å (5 O), In at 2.22 Å (5 O), In at 2.32 Å (6 O)", "Bader_charge_e": 0.61}], "from_the_chosen_site_Å": 2.64, "film's_change": {"furthest_move": "O by 1.86 Å", "move_over_0.5_Å": "4 O, 1 In and 1 Ti", "bonds_broken": "1 In–O and 2 Ti–O", "bonds_made": "2 In–O"}, "atoms_within_3.5_Å_xyz": "H 0.00 0.00 0.00; O 0.34 -0.31 -0.89; O -0.39 0.42 1.47; Ti -0.18 1.37 -2.06; In -1.43 -1.49 -1.53; In 0.02 -1.72 1.92; O -0.07 2.56 -0.71; O -1.18 -2.37 0.33; In 1.67 1.17 1.78; O -1.89 0.59 -2.05; In 2.51 -1.14 -0.87; O 1.88 -2.11 1.02; O 3.03 0.60 0.26; Ti -1.53 1.37 2.61; O 1.20 0.44 -3.09; O 1.39 -0.60 3.13", "H's_wavenumbers_cm⁻¹": [3012, 1156, 1077], "formation_energy_eV": {"r²SCAN": -0.87, "HSE06": -0.85, "DD-PBE0": -0.56, "HISS": -0.58, "HSE06, relaxed": -0.84}, "of_which_the_images'_correction_in_r²SCAN_eV": 0.07}, {"charge": "0", "searched_without": "any start from the hydroxyl beside trapped electrons, which with one electron may be a form too, and the lowest", "starting_structures": "2, of which 1 trapped their charge elsewhere in the film and 1 gave electrons to the conduction band", "no_form": "r²SCAN found none here, and the hybrids weren't tried."}, {"charge": "−1", "searched_as": "H⁻ on metal", "starting_structures": "45, of which 4 went to another place or bonding and 14 gave electrons to the conduction band", "hydrogen_is": "H on metal", "hydrogen": [{"nearest_O_Å": 2.415, "its_metals": "In at 1.90 Å (5 O), In at 1.97 Å (5 O)", "Bader_charge_e": -0.51}], "from_the_chosen_site_Å": 2.88, "film's_change": {"furthest_move": "O by 1.98 Å", "move_over_0.5_Å": "3 O", "bonds_broken": "3 In–O", "bonds_made": "3 In–O"}, "atoms_within_3.5_Å_xyz": "H 0.00 0.00 0.00; In 1.24 -1.44 -0.07; In -0.80 1.69 0.62; Ti -1.01 0.27 -2.09; O -0.24 1.86 -1.53; O -2.43 0.96 -0.51; O -0.24 -2.52 0.85; O -1.94 -1.43 -1.50; O -0.74 0.82 2.64; O 2.33 -0.46 1.64; O 2.64 -0.49 -1.29; In -0.70 -1.41 2.59; O 0.43 -0.26 -3.26; O 0.64 -2.79 -1.83; O 0.41 3.31 0.94", "H's_wavenumbers_cm⁻¹": [1552, 715, 642], "highest_filled_Kohn–Sham_level_with_over_8%_on_H,_where_near_or_over_the_valence_edge_eV": {"HSE06": -2.32, "DD-PBE0": -2.94, "HISS": -3.17, "HSE06, relaxed": -2.39}, "formation_energy_eV": {"r²SCAN": 1.46, "HSE06": 1.35, "DD-PBE0": 1.07, "HISS": 0.95, "HSE06, relaxed": 1.33}, "of_which_the_images'_correction_in_r²SCAN_eV": 0.04, "to_add_for_a_free_energy_eV": {"for its H, against 0.05 bar of H₂": {"100 °C": 0.29}}}, {"charge": "−1", "searched_as": "a hydroxyl beside two trapped electrons", "starting_structures": "87, of which 50 gave electrons to the conduction band, 5 went to another place or bonding and 8 trapped their charge elsewhere in the film", "hydrogen_is": "a hydroxyl", "hydrogen": [{"nearest_O_Å": 0.976, "next_O_Å": 1.79, "between_those_O_Å": 2.55, "nearest_O's_metals": "Ti at 2.19 Å (5 O), In at 2.19 Å (6 O), In at 2.49 Å (6 O), In at 2.58 Å (5 O)", "Bader_charge_e": 0.58}], "trapped_electrons": {"of_the_highest_filled_level": "In with 5 O has 25% (and gains 0.74 e), In with 5 O has 12% (and gains 0.35 e)", "closest_of_those_metals": "In–In at 2.78 Å, against 3.26 in the perfect film"}, "from_the_chosen_site_Å": 2.44, "film's_change": {"furthest_move": "O by 2.53 Å", "move_over_0.5_Å": "1 O", "bonds_broken": "1 In–O", "bonds_made": "1 In–O and 1 Ti–O"}, "atoms_within_3.5_Å_xyz": "H 0.00 0.00 0.00; O 0.12 -0.18 0.95; O -1.46 0.37 -0.97; In -1.99 0.34 1.25; O 2.25 1.09 0.43; O 1.31 -2.07 -0.65; Ti 0.91 1.75 1.63; In 2.46 -1.03 0.77; O -0.94 2.07 1.69; In -0.11 -2.74 0.81; In 1.21 -1.02 -2.52; Ti -2.27 -1.18 -1.63; In -1.07 2.09 -2.09; O 0.70 1.06 -2.88; O -0.79 -1.68 -2.81; O 1.38 -2.04 2.34; O -0.33 3.40 -0.71", "H's_wavenumbers_cm⁻¹": [3515, 948, 922], "trapped_electrons'_Kohn–Sham_level_eV": {"r²SCAN": -0.75, "HSE06": -1.3, "DD-PBE0": -1.9, "HISS": -1.82, "HSE06, relaxed": -1.36}, "formation_energy_eV": {"r²SCAN": 0.82, "HSE06": 0.67, "DD-PBE0": 0.38, "HISS": 0.45, "HSE06, relaxed": 0.64}, "of_which_the_images'_correction_in_r²SCAN_eV": 0.06, "to_add_for_a_free_energy_eV": {"for its H, against 0.05 bar of H₂": {"100 °C": 0.45}}, "relaxed_at_+1,_in_r²SCAN_at_the_lower_cutoff": {"over_the_form_given_at_+1_eV": 1.63, "film's_furthest_atom_from_its_first_place_Å": 2.36}}], "level_(+1/−1)_from_the_conduction_edge_eV": {"r²SCAN": 0.85, "HSE06": 0.76, "DD-PBE0": 0.47, "HISS": 0.51, "HSE06, relaxed": 0.74}, "that_level_with_each_form_at_−1_eV": {"searched as H⁻ on metal": {"r²SCAN": 1.16, "HSE06": 1.1, "DD-PBE0": 0.82, "HISS": 0.76, "HSE06, relaxed": 1.09}, "searched as a hydroxyl beside two trapped electrons": {"r²SCAN": 0.85, "HSE06": 0.76, "DD-PBE0": 0.47, "HISS": 0.51, "HSE06, relaxed": 0.74}}, "stable_charge_at_the_conduction_edge,_before_any_hop": {"r²SCAN": "+1", "HSE06": "+1", "DD-PBE0": "+1", "HISS": "+1", "HSE06, relaxed": "+1"}, "those_methods_agree_on_it": true, "notes": ["At charge +1, the film doesn't go back once the defect is undone, but in r²SCAN stays 0.07 eV over where it began."], "note_on_the_runs": "A run of rough relaxations has up to four, with the time of all and the steps of the longest.", "run_times": ["rough r²SCAN relaxations of a search, in our DFT code, 57 runs (155 to 156 atoms): 54 to 3,192 s each on 4 vCPUs (AMD EPYC, Intel Xeon).", "relaxations with a learned potential, and not DFT, 2 runs (156 atoms): 6 to 10 s each on one shared H100.", "r²SCAN relaxation and single point, in our DFT code, 5 runs (155 to 156 atoms): 181 to 477 s each on 8 vCPUs (AMD EPYC, Intel Xeon).", "single points in HSE06, DD-PBE0, HISS, with the search for lower states, in our DFT code, 4 runs (155 to 156 atoms): 44 to 52 s each on one H100.", "HSE06 relaxation and single point, in our DFT code, 4 runs (155 to 156 atoms): 24 to 28 s each on one H100.", "r²SCAN force constants by finite differences, in our DFT code, 3 runs (156 atoms): 444 to 680 s each on 8 vCPUs (Intel Xeon).", "the molecule H₂ in each method, in our DFT code (2 atoms): 312 s on 8 vCPUs (Intel Xeon).", "single points in r²SCAN, HSE06, DD-PBE0, HISS, with the search for lower states, in our DFT code (155 atoms): 118 s on one H100.", "single points in HSE06, with the search for lower states, in our DFT code (155 atoms): 712 s on 32 vCPUs (AMD EPYC)."]}